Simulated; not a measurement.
{"formula": "LaTiF7", "space_group": "P2_1/c", "property": "electric field gradients and quadrupole couplings", "method": {"name": "r²SCAN", "program": "dft", "known_error": "In our tests on 74 crystals, 83 quadrupole couplings of various elements lay typically 10% from the measured ones, and within 25% four times in five, though small ones can be far off."}, "notes": ["The gradients are for atoms at rest. Vzz is the tensor's principal value of largest size. A coupling is the size of eQVzz/h, for the isotope's tabulated quadrupole moment Q (Stone, IAEA, INDC(NDS)-0833, 2021). A site's number counts its element's sites in the structure's order.", "The remaining notes are on the crystal's structure and ground state.", "The gap of a halide in r²SCAN is typically 25 to 35% too narrow, by our tests."], "structure": {"cell": {"a": 9.221, "b": 5.577, "c": 12.375, "beta": 118.7}, "sites": [["La", "4e", 0.1891, 0.2399, 0.2631], ["Ti", "4e", 0.2763, 0.7445, 0.0426], ["F", "4e", 0.039, 0.6167, 0.7259], ["F", "4e", 0.046, 0.7352, 0.9504], ["F", "4e", 0.2632, 0.5534, 0.163], ["F", "4e", 0.2692, 0.0152, 0.1287], ["F", "4e", 0.2875, 0.5616, 0.4241], ["F", "4e", 0.2851, 0.0332, 0.4598], ["F", "4e", 0.4932, 0.2359, 0.3655]], "relaxed_in": "r²SCAN", "starting_structure": "a guess, made by putting other elements into another crystal's structure, and relaxing or resizing it with learned potentials"}, "values": {"sites": {"La": {"Vzz_1e21_V_per_m2": -9.51, "asymmetry": 0.74, "Vzz_axis": "at 43° to its shortest bond (to F)", "isotope": "139La", "quadrupole_coupling_size_MHz": 47.4, "highest_NQR_line_MHz": 9.57}, "Ti": {"Vzz_1e21_V_per_m2": -0.46, "asymmetry": 0.53, "isotope": "49Ti", "quadrupole_coupling_size_MHz": 2.74, "highest_NQR_line_MHz": 0.571}, "F1": {"Vzz_1e21_V_per_m2": 3.42, "asymmetry": 0.75}, "F2": {"Vzz_1e21_V_per_m2": 6.29, "asymmetry": 0.09}, "F3": {"Vzz_1e21_V_per_m2": 6.73, "asymmetry": 0.06}, "F4": {"Vzz_1e21_V_per_m2": 6.44, "asymmetry": 0.04}, "F5": {"Vzz_1e21_V_per_m2": 6.48, "asymmetry": 0.09}, "F6": {"Vzz_1e21_V_per_m2": 6.4, "asymmetry": 0.15}, "F7": {"Vzz_1e21_V_per_m2": 6.77, "asymmetry": 0.05}}}, "ground_state": {"method": "r²SCAN", "program": "dft", "energy_above_hull_meV_per_atom": 0, "magnetic_order": "none"}, "run_times": {"this_property": ["r²SCAN single point with electric field gradients (36 atoms, 72 k-points): 19 s on 16 vCPUs (AMD EPYC)."]}}